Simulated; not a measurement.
{"formula": "Ti5Ru6Ga", "space_group": "Immm", "property": "relaxed structure and formation energy", "method": {"name": "r²SCAN", "program": "dft", "known_error": "On alloys and other crystals with few anions or none in our tests, it missed measured formation enthalpies by 0.05 eV per atom and volumes by 1.5% on average. Its competing phases and elements may have used any of our builds. Put on one zero, their energies agreed within 0.13 meV per atom in nine of ten, but about one magnetic run in fifty ended in another state."}, "notes": ["A learned potential took the relaxation's first steps, and DFT finished it. No distortion of lower symmetry was looked for, except any that an order of spins or orbitals brings, so the crystal may be unstable against one.", "The hull is built from a list of measured and predicted phases of these elements, in the same method. Most of those were relaxed by a learned potential and then loosely by DFT, which in a few left the potential's cell as it was.", "In our tests the cohesive energies of 22 transition metals missed by 0.4 eV per atom on average, and a compound carries its elements' errors in proportion.", "The states at the Fermi level are averaged over about 0.1 eV.", "A label such as Ti1 counts that element's sites, in the structure's order.", "The formation energy is relative to ω-Ti (lower in r²SCAN than its usual form), hcp Ru and α-Ga.", "Our list of phases has no other structure of this formula, so none was compared."], "values": {"formation_energy_eV_per_atom": -0.806, "energy_above_hull_meV_per_atom": 0, "cohesive_energy_eV_per_atom": 6.14, "band_gap_eV": 0.0, "states_at_fermi_level_per_eV_per_atom": 0.24, "unenhanced_sommerfeld_coefficient_mJ_per_K2_per_mol_of_atoms": 0.57, "density_g_per_cm3": 8.9, "volume_Å3_per_atom": 14.24, "magnetic_order": "none", "dimensions_of_bonding": 3, "is_polar": false, "nearest_neighbours_Å": {"Ti–Ru": 2.6, "Ru–Ga": 2.66}, "neighbours": {"Ti1": "8 Ru (4 at 2.63 and 4 at 2.65 Å), 2 Ga at 3.06 Å and 4 Ti at 3.07 Å", "Ti2": "8 Ru (2 at 2.60, 4 at 2.65 and 2 at 2.68 Å), 2 Ga at 3.00 Å and 4 Ti (2 at 3.06 and 2 at 3.09 Å)", "Ti3": "8 Ru (2 at 2.62 and 6 at 2.64 Å) and 6 Ti (2 at 3.06, 2 at 3.07 and 2 at 3.09 Å)", "Ru1": "6 Ti (2 at 2.60, 2 at 2.63 and 2 at 2.64 Å), 2 Ga at 2.66 Å and 6 Ru (1 at 3.00, 4 at 3.07 and 1 at 3.12 Å)", "Ru2": "7 Ti at 2.62 to 2.68 Å, 1 Ga at 2.67 Å and 6 Ru at 3.02 to 3.08 Å", "Ga": "8 Ru (4 at 2.66 and 4 at 2.67 Å) and 6 Ti (4 at 3.00 and 2 at 3.06 Å)"}, "lowest_mixture_of_other_formulas": [{"formula": "Ti3Ru4Ga", "space_group": "R-3m", "share_of_atoms": 0.667, "formation_energy_eV_per_atom": -0.781, "structure_is_by_analogy": true}, {"formula": "TiRu", "space_group": "Pm-3m", "share_of_atoms": 0.333, "formation_energy_eV_per_atom": -0.839, "structure_is_from": "the Materials Project"}], "energy_above_that_mixture_meV_per_atom": -6}, "structure": {"cell": {"a": 4.316, "b": 6.12, "c": 12.939}, "sites": [["Ti", "2a", 0, 0, 0], ["Ti", "4i", 0, 0, 0.3393], ["Ti", "4j", 0.5, 0, 0.1684], ["Ru", "4h", 0, 0.2551, 0.5], ["Ru", "8l", 0, 0.248, 0.1683], ["Ga", "2d", 0.5, 0, 0.5]], "relaxed_in": "r²SCAN", "before_relaxation": {"source": "a calculated one from the Alexandria database", "space_group": "Immm", "cell": {"a": 4.348, "b": 6.153, "c": 13.015}, "sites": [["Ti", "2a", 0, 0, 0], ["Ti", "4i", 0, 0, 0.339], ["Ti", "4j", 0.5, 0, 0.1682], ["Ru", "4h", 0, 0.2551, 0.5], ["Ru", "8l", 0, 0.248, 0.1683], ["Ga", "2d", 0.5, 0, 0.5]]}}, "notes_on_the_results": {"notes": ["The relaxed crystal is itself among the listed phases, one from Alexandria.", "No lower state came from starting with parallel spins."]}, "run_times": {"relaxation_and_ground_state": ["The learned potential PET-MAD, first guess at the structure, which DFT may not use (12 atoms): 18 s on 4 vCPUs (AMD EPYC).", "r²SCAN single point, 4 runs (12 atoms): from 11 s (192 k-points, light settings) to 25 s (192 k-points, spin-polarised, light settings) on 4 vCPUs (AMD EPYC), summing to 75 s.", "r²SCAN single point (12 atoms, 540 k-points): 12 s on 16 vCPUs (AMD EPYC).", "r²SCAN relaxation, 2 runs (12 atoms): 12 s (240 k-points, 5 steps) and 18 s (540 k-points, 4 steps) on 16 vCPUs (AMD EPYC).", "r²SCAN single point with band energies (12 atoms, 243 k-points, bands at 220 k-points): 16 s on 16 vCPUs (AMD EPYC).", "Together these used 22 vCPU-minutes."]}}